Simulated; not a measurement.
{"conductor": "AuAl2 (fluorite)", "grain_boundary": "asymmetric 61.9° boundary (1 -5 5)/(-7 -1 1) (Σ17)", "series": ["Asymmetric high-angle grain boundaries in AuAl2 (fluorite)", "The asymmetric 61.9° boundary (1 -5 5)/(-7 -1 1) (Σ17) in cubic conductors"], "method_of_the_energies": "Plane-wave PAW DFT in our DFT code, at 0 K, without vibrations or spin–orbit coupling. The periodic cell has 234 atoms, and two boundaries about 17 Å apart, which an inversion makes alike. r²SCAN relaxed its atoms (to 0.015 eV/Å, on a coarser mesh, and without the program's test for saddles) and its third vector. The energies are single points on a mesh of 16 k-points in the whole zone, in a single layer along the normal, with a Gaussian smearing of 0.15 eV extrapolated to none, and with the search for lower electronic states on. Those in PBEsol and RPBE are on r²SCAN's structures, scaled evenly to each method's own bulk volume. The plane waves fade out smoothly around 450 eV in r²SCAN, 450 eV in PBEsol and 450 eV in RPBE. The boundary's energy is the excess over the perfect crystal, on the same k-points in the plane, so that much of their error cancels.", "method_of_the_resistance": "Landauer transmission at zero bias between two semi-infinite perfect crystals, from plane-wave PAW DFT in our DFT code, in r²SCAN, PBEsol, LAK (the meta-GGA of Lebeda, Aschebrock and Kümmel) and PBEsol+SOC (with spin–orbit coupling), all on one structure. The junction's potential comes from a slab of 332 atoms, with about 15 Å or more of each crystal, k-points that span 38 Å or more, a Gaussian smearing of 0.1 eV and no search for lower electronic states. Each crystal's potential comes from a bulk run of its own. The plane waves fade out smoothly around 420 eV in r²SCAN, 330 eV in PBEsol, 570 eV in LAK and 330 eV in PBEsol+SOC. The conductance per area, G, is averaged over the electrons' energies at 300 K, with the atoms at rest, and is summed over 38 inequivalent k-points in r²SCAN, on a fixed mesh of 12×6. With G₁ and G₂ the perfect crystals' ballistic conductances, the specific resistance is 1/G − (1/G₁ + 1/G₂)/2, a formula that takes the arriving electrons' directions to be randomised. 1 fΩ m² is 10⁻¹⁵ Ω m². The junction is one boundary of the periodic cell, cut midway to the next on each side, and not relaxed again. The program's second, refined self-consistent run was left out.", "structure_found_by": "Learned potentials only proposed the structures. 4 independent searches, and one more from their best, made 14,405 trials on the learned NEP89 and PET-MAD-XS, many with annealing, that varied the grains' slide and the boundary's number of atoms, and exchanged unlike atoms, at the crystal's own composition. The learned PET-MAD ranked the best, and another learned potential annealed the lowest again. r²SCAN relaxed 10 candidates, and this is the lowest that ended soundly, as the relaxation's mesh ranked them. No larger repeat was tried, and the search kept the boundary to a layer about 10 Å thick.", "tests": "These tests began from our usual meshes, which have a single layer of k-points along the normal. We tested one randomly drawn high-angle boundary in each of nine conductors, in r²SCAN. Grains about 1.7 times as thick changed the energy by at most 3%. Outside MoSi2, they changed the resistance by 4% in Cu and by under 2% in the rest. In six, 18 Å of each crystal in place of 11, and a finer sum over k-points, each changed the resistance by under 1%. MoSi2's changed by 7% with a longer slab and by 2% with a finer sum. Searches twice as long, from other seeds, changed the energy by at most 1.9% for eight boundaries in elemental metals and eight in compounds, but two of their resistances by 5 and 9%. For one boundary each in CoAl, RhAl, IrAl, NiSi and NiSi2, 22 Å of each crystal in place of 15 changed the resistance by at most 0.4%, though a crystal's potential had strayed by up to 0.5 eV. On 15 ordered grain boundaries in 11 conductors, 25 Å of each crystal in the slab changed the resistance by at most 0.5%. As a second code, SIESTA with TBtrans repeated 21 of our smaller general boundaries and faults in PBEsol, on the same structures and by the same formula. Of those, 9 had guests, and all were drawn at random. Our DFT code's whole resistance differed from SIESTA's by a median 0.9%, and by at most 19%.", "lab_check": "We found no usable measurement of the resistance of a boundary or fault in such a compound. On elemental metals' clean boundaries this method missed its lab check, as in earlier studies, since real polycrystals resisted up to several times as much. These energies haven't been compared with measurements.", "geometry": {"chosen": "At random, from the boundaries with unlike planes on the two sides that fit a small periodic cell, are turned by over 15° and lie over 10° from a symmetric one, leaving out those near Σ3 to Σ11. It stands for a general boundary, but isn't a draw from a real film's.", "lower grain": {"plane": "(1 -5 5)", "along_x": "[0 -1 -1]"}, "upper grain": {"plane": "(-7 -1 1)", "along_x": "[0 -1 -1]"}, "disorientation_deg": 61.9, "that_smallest_equivalent_rotation's_axis_from_the_boundary's_normal_deg": 37, "sigma": 17, "largest_strain_of_either_grain_in_the_plane_percent": 0.0, "r²SCAN_lattice_constants_A": [6.012, 6.012, 6.012]}, "energy_J_m2": {"r²SCAN": 0.88, "PBEsol": 0.79, "RPBE": 0.7}, "resistance": {"r²SCAN": {"specific_resistance_fOhm_m2": 1.29, "conductance_per_fOhm_m2": 0.3764, "perfect_crystal's_ballistic_conductance_per_fOhm_m2": {"lower grain": 0.729, "upper grain": 0.738}, "percent_of_channels_reflected": {"lower grain": 48.3, "upper grain": 49.0}, "percent_that_must_reflect_for_want_of_a_channel_at_the_same_wavevector_of_this_cell": {"lower grain": 5.0, "upper grain": 6.0}, "change_in_the_resistance_on_every_other_k_point_percent": -3.2}, "PBEsol": {"specific_resistance_fOhm_m2": 1.23, "conductance_per_fOhm_m2": 0.3874, "perfect_crystal's_ballistic_conductance_per_fOhm_m2": {"lower grain": 0.732, "upper grain": 0.748}, "percent_of_channels_reflected": {"lower grain": 47.1, "upper grain": 48.2}, "percent_that_must_reflect_for_want_of_a_channel_at_the_same_wavevector_of_this_cell": {"lower grain": 5.0, "upper grain": 7.0}, "change_in_the_resistance_on_every_other_k_point_percent": -2.5}, "LAK": {"specific_resistance_fOhm_m2": 1.3, "conductance_per_fOhm_m2": 0.3748, "perfect_crystal's_ballistic_conductance_per_fOhm_m2": {"lower grain": 0.728, "upper grain": 0.738}, "percent_of_channels_reflected": {"lower grain": 48.5, "upper grain": 49.2}, "percent_that_must_reflect_for_want_of_a_channel_at_the_same_wavevector_of_this_cell": {"lower grain": 5.0, "upper grain": 6.0}, "change_in_the_resistance_on_every_other_k_point_percent": -3.4}, "PBEsol+SOC": {"specific_resistance_fOhm_m2": 1.64, "conductance_per_fOhm_m2": 0.3166, "perfect_crystal's_ballistic_conductance_per_fOhm_m2": {"lower grain": 0.664, "upper grain": 0.656}, "percent_of_channels_reflected": {"lower grain": 52.3, "upper grain": 51.7}, "percent_that_must_reflect_for_want_of_a_channel_at_the_same_wavevector_of_this_cell": {"lower grain": 7.0, "upper grain": 5.0}, "change_in_the_resistance_on_every_other_k_point_percent": -3.8}}, "its_range_across_methods_as_percent_of_their_mean": 30.2, "resistivity_that_one_such_boundary_across_a_line_every_10_nm_would_add_uOhm_cm": {"r²SCAN": 12.9, "PBEsol": 12.3, "LAK": 13.0, "PBEsol+SOC": 16.4}, "resistance_over_that_of_a_wall_that_scatters_every_electron_at_random": {"r²SCAN": 0.95, "PBEsol": 0.91, "LAK": 0.96, "PBEsol+SOC": 1.1}, "copper_by_the_same_methods": {"of": "the same boundary", "specific_resistance_fOhm_m2": {"r²SCAN": 0.145, "PBEsol": 0.145, "LAK": 0.148}, "this_one's_over_that": {"r²SCAN": 8.9, "PBEsol": 8.5, "LAK": 8.8}}, "another_form_of_this_boundary": {"about": "In r²SCAN, the next form, as the relaxation's mesh ranked them.", "energy_J_m2": 0.95, "specific_resistance_fOhm_m2": 1.28}, "the_boundary": {"about": "In r²SCAN, against the perfect crystal with as many atoms. An atom is disturbed if its dozen or so nearest neighbours lie, as a root mean square, over 0.26 Å from their places on either side, where one of the wrong element counts as missing.", "repeat's_area_A2": 129.1, "excess_volume_A3_per_A2": 0.09, "disturbed_atoms_per_nm2": 40.3, "thickness_of_their_layer_A": 7.0, "change_in_pairs_within_2.8_A_per_nm2": {"Al–Al": 10.8, "Al–Au": -10.8, "Au–Au": 0.0}, "shortest_distances_A": {"Al–Al": {"here": 2.7, "in_the_bulk": 3.01}, "Al–Au": {"here": 2.52, "in_the_bulk": 2.6}, "Au–Au": {"here": 2.81, "in_the_bulk": 4.25}}, "roomiest_hole's_distance_to_its_atoms_A": {"here": 2.59, "in_the_bulk": 2.6}}, "structure": {"repeat_in_the_plane_A": [[8.5024, 0.0, 0.0], [2.1256, 15.1798, 0.0]], "lower_crystal": {"fills_the_heights_below_A": -0.105, "vectors_A": [[-4.2512, 0.0, 0.0], [-2.1256, -15.1798, 0.0], [0.0, 5.9529, 0.8419]], "atoms_A": [["Al", -2.126, 1.488, 0.21], ["Al", -6.377, 4.465, 0.631], ["Au", 0.0, 0.0, 0.0]]}, "atoms_between_A": [["Au", 0.0, 0.0, 0.0], ["Au", 4.251, 0.0, 0.0], ["Al", 2.127, 1.498, 0.249], ["Al", 6.378, 1.498, 0.249], ["Al", 2.124, 4.472, 0.673], ["Al", 6.375, 4.472, 0.673], ["Au", 8.502, 5.953, 0.871], ["Au", 4.251, 5.953, 0.871], ["Al", 2.126, 7.446, 1.044], ["Al", 6.377, 7.446, 1.044], ["Al", 6.384, 10.383, 1.458], ["Al", 2.133, 10.383, 1.458], ["Au", 4.255, 11.884, 1.638], ["Au", 8.507, 11.884, 1.638], ["Al", 2.132, 13.371, 1.854], ["Al", 6.383, 13.371, 1.854], ["Al", 4.251, 1.223, 2.306], ["Al", 8.502, 1.223, 2.306], ["Au", 6.378, 2.705, 2.577], ["Au", 2.127, 2.705, 2.577], ["Al", 8.5, 4.191, 2.805], ["Al", 4.249, 4.191, 2.805], ["Al", 4.26, 7.107, 3.195], ["Al", 8.511, 7.107, 3.195], ["Au", 2.141, 8.582, 3.368], ["Au", 6.393, 8.582, 3.368], ["Al", 4.267, 10.07, 3.497], ["Al", 8.518, 10.07, 3.497], ["Al", 4.272, 13.091, 3.933], ["Al", 8.523, 13.091, 3.933], ["Au", 6.373, 14.593, 4.15], ["Au", 2.122, 14.593, 4.15], ["Al", 6.383, 0.898, 4.438], ["Al", 2.132, 0.898, 4.438], ["Al", 2.113, 3.859, 4.923], ["Al", 6.365, 3.859, 4.923], ["Au", 8.502, 5.377, 5.15], ["Au", 4.251, 5.377, 5.15], ["Al", 2.108, 6.874, 5.351], ["Al", 6.359, 6.874, 5.351], ["Al", 2.174, 9.758, 5.669], ["Al", 6.425, 9.758, 5.669], ["Au", 8.587, 11.25, 5.775], ["Au", 4.336, 11.25, 5.775], ["Al", 2.23, 12.731, 5.928], ["Al", 6.481, 12.731, 5.928], ["Al", 4.28, 0.56, 6.471], ["Al", 8.532, 0.56, 6.471], ["Au", 6.367, 2.039, 6.802], ["Au", 2.116, 2.039, 6.802], ["Al", 8.415, 3.58, 7.015], ["Al", 4.164, 3.58, 7.015], ["Al", 8.344, 6.533, 7.465], ["Al", 4.093, 6.533, 7.465], ["Al", 4.134, 9.566, 7.727], ["Al", 8.385, 9.566, 7.727], ["Au", 6.25, 8.062, 7.733], ["Au", 1.998, 8.062, 7.733], ["Al", 8.96, 12.396, 8.084], ["Al", 4.708, 12.396, 8.084], ["Au", 2.546, 13.841, 8.203], ["Au", 6.798, 13.841, 8.203], ["Al", 2.613, 0.208, 8.682], ["Al", 6.864, 0.207, 8.682], ["Al", 1.251, 2.715, 9.197], ["Al", 5.502, 2.715, 9.197], ["Al", 7.701, 4.738, 9.455], ["Al", 3.45, 4.738, 9.455], ["Au", 2.872, 11.258, 9.488], ["Au", 7.123, 11.258, 9.488], ["Al", 1.011, 6.853, 9.89], ["Al", 5.262, 6.853, 9.891], ["Al", 7.136, 8.863, 10.306], ["Al", 2.885, 8.863, 10.306], ["Au", 0.644, 0.458, 10.355], ["Au", 4.895, 0.458, 10.355], ["Al", 9.257, 10.99, 10.864], ["Al", 5.006, 10.99, 10.864], ["Au", 1.306, 4.54, 10.992], ["Au", 5.557, 4.54, 10.992], ["Al", 7.083, 13.186, 11.221], ["Al", 2.832, 13.186, 11.221], ["Al", 7.067, 0.05, 11.729], ["Al", 2.816, 0.05, 11.729], ["Au", 9.265, 8.581, 11.809], ["Au", 5.014, 8.581, 11.809], ["Al", 5.192, 2.205, 12.139], ["Al", 0.941, 2.205, 12.139], ["Al", 3.309, 4.235, 12.5], ["Al", 7.56, 4.235, 12.5], ["Au", 9.218, 12.812, 12.697], ["Au", 4.967, 12.812, 12.697], ["Al", 5.268, 6.254, 12.938], ["Al", 1.017, 6.254, 12.938], ["Al", 2.928, 8.346, 13.318], ["Al", 7.179, 8.346, 13.318], ["Au", 7.301, 1.859, 13.587], ["Au", 3.05, 1.859, 13.587], ["Al", 9.287, 10.395, 13.734], ["Al", 5.036, 10.395, 13.734], ["Al", 2.863, 12.503, 14.176], ["Al", 7.114, 12.503, 14.176], ["Au", 7.386, 5.985, 14.41], ["Au", 3.134, 5.985, 14.41], ["Al", 9.327, 14.614, 14.596], ["Al", 5.076, 14.614, 14.596], ["Al", 0.912, 1.52, 15.052], ["Al", 5.163, 1.52, 15.052], ["Au", 7.171, 10.12, 15.209], ["Au", 2.92, 10.12, 15.209], ["Al", 3.076, 3.62, 15.493], ["Al", 7.327, 3.62, 15.493], ["Al", 5.239, 5.693, 15.895], ["Al", 0.988, 5.693, 15.895], ["Au", 7.193, 14.3, 16.055], ["Au", 2.942, 14.3, 16.055], ["Al", 7.328, 7.759, 16.315], ["Al", 3.077, 7.759, 16.315]], "upper_crystal": {"fills_the_heights_above_A": 16.503, "vectors_A": [[-4.2512, 0.0, 0.0], [2.1256, -15.1798, 0.0], [0.0, 4.167, 0.8419]], "atoms_A": [["Al", 7.259, 7.759, 16.292], ["Al", 3.007, 8.354, 13.346], ["Au", 9.384, 7.462, 17.766]]}}, "run_times": ["r²SCAN relaxation of the bulk, in our DFT code (3 atoms): 7 s on 16 vCPUs (Intel Xeon).", "search for the boundary's low forms, on the learned potentials NEP89, PET-MAD-XS and PET-MAD, 5 runs: 5,469 to 5,518 s each on 32 vCPUs (AMD EPYC).", "anneals by molecular dynamics, and relaxations with a learned potential, and not DFT, 3 runs (216 to 234 atoms): 344 to 737 s each on one shared H100.", "r²SCAN relaxation of a form of the boundary, in our DFT code, 10 runs (216 to 234 atoms): 10 to 16 s each on one H100.", "r²SCAN single points of the grains' perfect crystals, in our DFT code, 2 runs (3 atoms): 7 to 19 s each on one H100.", "r²SCAN single point of the bicrystal, in our DFT code, 2 runs (222 to 234 atoms): 68 to 70 s each on one H100.", "PBEsol relaxation of the bulk, in our DFT code (3 atoms): 28 s on 16 vCPUs (Intel Xeon).", "PBEsol single point of the bicrystal, in our DFT code (234 atoms): 38 s on one H100.", "PBEsol single points of the grains' perfect crystals, in our DFT code (3 atoms): 11 s on one H100.", "RPBE relaxation of the bulk, in our DFT code (3 atoms): 19 s on 16 vCPUs (Intel Xeon).", "RPBE single point of the bicrystal, in our DFT code (234 atoms): 23 s on one H100.", "RPBE single points of the grains' perfect crystals, in our DFT code (3 atoms): 12 s on one H100.", "r²SCAN transmission in our DFT code, 2 runs (326 to 332 atoms): 127 to 134 s each on one H100.", "PBEsol transmission in our DFT code (332 atoms): 102 s on one H100.", "LAK transmission in our DFT code (332 atoms): 468 s on one H100.", "PBEsol+SOC transmission in our DFT code (332 atoms): 850 s on one H100."]}